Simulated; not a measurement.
{"material": "amorphous SiO₂/largely crystalline HfO₂ with an oxide layer of 75% U and 25% B", "family": "dipole layers between amorphous silica and largely crystalline hafnia", "design": {"dopant": "U", "codopant": "B", "share": 25}, "added_cations_1e14_per_cm2": {"B": 1.81, "U": 5.44}, "method": "Learned potentials made this structure. NEP89 quenched the two films, and PET-MAD relaxed them, and then, with every mass set to 25 u, melted the middle of the stack at 5000 K, held it at 3200 K for 4.5 ps, cooled it to 1400 K in 9 ps and then to 100 K, and relaxed it. r²SCAN at 500 eV (PAW, Γ point, dipole correction) then relaxed it for up to 12 steps, towards 0.12 eV/Å. Atoms tagged 0 stayed where the potentials put them, and those tagged 2 moved as one body. The undoped stacks' and crystalline oxides' values were calculated beforehand in the DFT code, with the same PAW files. A threshold shift is the vacuum step of a blank, which is the same stack with a layer of HfO₂, less this stack's.", "check_against_measurements": "This method missed its check: for six elements, differences between mean shifts were 0.32 V off, where 0.25 was allowed and predicting no change gives 0.44. That supports a large change's direction, and not its size. The other quantities are unchecked. No measured shift was compared for B. No measured shift was compared for U.", "limits": "There is no silicon channel, gate metal or fixed charge, and the layer was put at the interface by hand. The potentials have no explicit long-range electrostatics. PET-MAD's energies favour large dipoles more than r²SCAN's do, so it probably exaggerates differences between layers. The slab's free faces can set its gap. The melt's height is fixed by an assumed volume for each oxide, which the added thickness mostly repeats.", "note": "This is one small glass. Its step scatters from glass to glass by 0.6 to 1.2 V, depending on the layer, so only the mean of many is a prediction. A state's shares are as the DFT code divides it among the atoms, and another division would give other shares.", "zero_of_the_shifts": "The blank only adds HfO₂ to HfO₂, which should shift nothing, yet its vacuum step lies 0.26 ± 0.05 V from that of the stack with no layer, for an unknown cause. So the zero of these shifts is unsure by about that much, and those from the blank were mostly more negative than the measured ones.", "threshold_shift_of_all_cells_V": {"mean": -0.336, "standard_error": 0.064, "cells": 117, "mean_from_the_stack_with_no_layer": -0.076}, "r2SCAN": {"vacuum_step_hafnia_less_silica_eV": -1.844, "slab_gap_eV": 2.028, "highest_filled_state_shares": {"O": 0.82, "Si": 0.01, "Hf": 0.01, "B": 0.01, "U": 0.16}, "lowest_empty_state_shares": {"O": 0.09, "Si": 0.0, "Hf": 0.0, "B": 0.0, "U": 0.9}, "threshold_shift_V": 1.096, "largest_force_left_eV_per_angstrom": 0.092, "dopants": {"B": {"effective_coordination_number": 2.98, "oxygen_bond_angstrom": 1.377, "share_of_its_oxygens_on_Si": 0.17, "share_of_its_oxygens_on_Hf": 0.33}, "U": {"effective_coordination_number": 3.98, "oxygen_bond_angstrom": 1.978, "share_of_its_oxygens_on_Si": 0.08, "share_of_its_oxygens_on_Hf": 0.44}}, "Si_O_Si_bridges": 43, "oxygens_on_one_Si": 10, "O_O_bonds": 0}, "structure_from_the_learned_potentials": {"cell_angstrom": [10.5, 10.5, 30.0], "elements": "O Si Si O Si Si O O O O O O O O Si Si O Si O O Si O Si O O O O O O O O O Si Si Si Si O Si O O O O O O O O O Si Si Si O O Si O Si Si Si O O Si O Si O O O O O O O O Si O O O O Hf O Hf Hf O O Hf O O Hf O O O O O O O O O Hf O O O O Hf Hf O Hf Hf Hf O O Hf O Hf O O Hf Hf Hf O Hf O Hf Hf O Hf O O O O O O O O O O O O Hf O O Hf O O Hf Hf O O O O O B O O O O O O B U O O O U O O O U O O U O U U O O O", "tags": "00111101010010011110101010000111100000111001111110000100010111100000100121211221211121122222111212121221122221222221121211111112212111122221121211111111111111111111111111111", "positions_angstrom": [[3.792, 8.636, 7.627], [7.759, 6.128, 5.894], [9.099, 1.176, 9.34], [2.387, 9.213, 18.938], [0.015, 8.76, 8.913], [1.395, 8.976, 11.577], [2.529, 9.743, 5.698], [4.148, 5.154, 9.841], [0.84, 8.974, 7.501], [9.585, 7.421, 8.885], [9.82, 1.981, 8.03], [0.315, 0.647, 6.01], [1.115, 8.508, 10.059], [5.934, 2.507, 5.604], [5.158, 8.145, 8.368], [4.224, 9.19, 10.951], [10.245, 4.605, 11.699], [3.194, 1.017, 9.055], [1.275, 0.1, 11.652], [5.305, 6.587, 7.986], [2.076, 1.505, 11.692], [7.894, 6.068, 7.505], [4.013, 5.133, 11.475], [7.062, 10.428, 5.558], [7.532, 0.799, 9.876], [6.581, 5.103, 5.446], [7.075, 1.338, 7.756], [5.059, 8.904, 5.321], [7.426, 7.683, 5.485], [5.113, 8.266, 9.965], [1.22, 9.682, 14.638], [5.825, 2.536, 10.241], [9.072, 3.861, 10.89], [0.003, 4.905, 6.033], [1.467, 10.311, 6.783], [2.9, 5.617, 5.827], [6.392, 8.9, 7.626], [5.436, 4.038, 5.911], [2.447, 4.866, 11.797], [2.144, 4.086, 18.874], [3.36, 1.377, 12.679], [0.161, 3.307, 5.88], [8.515, 2.015, 5.707], [2.867, 7.962, 16.442], [3.982, 9.728, 14.759], [3.506, 10.203, 9.937], [2.565, 1.998, 10.193], [1.117, 4.225, 12.485], [6.184, 1.458, 9.096], [7.073, 1.446, 6.137], [10.377, 5.223, 7.632], [4.625, 1.343, 8.335], [3.629, 8.592, 5.991], [8.747, 4.87, 9.655], [6.535, 8.962, 5.987], [9.963, 1.967, 6.41], [4.356, 5.309, 8.251], [5.499, 1.472, 19.778], [9.2, 5.596, 5.312], [6.238, 3.044, 11.748], [2.99, 8.571, 11.828], [6.402, 8.773, 17.482], [9.758, 10.176, 9.272], [1.372, 5.433, 5.359], [4.016, 4.548, 5.24], [2.956, 5.472, 7.452], [5.168, 4.098, 7.526], [2.117, 0.875, 7.856], [1.151, 2.614, 12.35], [3.246, 7.139, 5.419], [9.157, 5.873, 8.485], [9.478, 2.339, 10.445], [4.33, 7.48, 24.76], [5.496, 3.82, 15.22], [0.832, 10.294, 24.715], [1.219, 4.731, 15.952], [4.058, 6.538, 21.03], [0.832, 3.674, 23.225], [4.332, 8.926, 23.238], [7.981, 1.041, 20.361], [6.084, 5.089, 22.744], [2.656, 5.03, 20.571], [7.867, 3.662, 21.099], [8.584, 9.182, 14.532], [4.331, 3.674, 23.227], [4.27, 9.487, 20.846], [9.617, 6.713, 14.642], [6.084, 10.339, 22.754], [0.831, 5.04, 24.7], [7.829, 10.294, 24.714], [7.834, 5.041, 24.7], [2.582, 5.088, 22.744], [7.164, 3.8, 16.982], [9.657, 8.915, 19.19], [8.022, 7.654, 19.494], [7.829, 2.236, 24.756], [0.552, 8.997, 16.914], [7.829, 7.481, 24.759], [7.023, 9.62, 18.749], [6.08, 6.336, 24.33], [4.854, 0.576, 13.534], [4.329, 2.234, 24.758], [0.832, 8.928, 23.24], [1.048, 2.576, 18.547], [6.278, 10.245, 20.512], [2.582, 2.559, 22.943], [9.582, 7.813, 22.948], [7.831, 8.927, 23.239], [9.58, 10.34, 22.758], [5.871, 5.609, 20.764], [6.08, 7.813, 22.947], [2.581, 10.34, 22.756], [9.581, 6.335, 24.33], [9.58, 1.092, 24.339], [2.581, 6.336, 24.33], [0.856, 9.265, 21.198], [9.451, 4.849, 20.598], [0.831, 2.236, 24.755], [9.628, 10.319, 20.603], [6.081, 1.089, 24.337], [7.824, 1.509, 17.565], [0.633, 7.587, 18.404], [8.72, 3.083, 14.76], [9.711, 6.359, 19.241], [0.828, 4.192, 21.153], [7.865, 6.224, 20.928], [0.636, 1.031, 19.954], [9.58, 2.561, 22.945], [4.335, 10.292, 24.712], [4.364, 4.021, 21.076], [4.332, 5.04, 24.7], [4.802, 8.896, 17.791], [3.134, 1.604, 19.499], [7.202, 7.365, 17.662], [3.967, 7.769, 19.386], [9.582, 5.088, 22.743], [6.079, 2.56, 22.944], [7.83, 3.675, 23.226], [2.582, 7.814, 22.948], [3.14, 4.624, 16.214], [2.384, 10.45, 20.549], [2.581, 1.091, 24.338], [7.907, 9.084, 21.151], [0.831, 7.48, 24.759], [2.636, 7.072, 14.126], [6.326, 1.944, 12.967], [2.095, 6.76, 19.532], [4.395, 2.025, 19.112], [7.674, 3.785, 11.722], [4.967, 3.969, 12.087], [0.505, 3.122, 16.762], [4.717, 2.847, 18.081], [2.168, 0.978, 17.083], [0.416, 8.22, 12.576], [7.316, 8.918, 14.868], [4.411, 7.577, 14.054], [5.969, 7.583, 19.991], [5.205, 9.81, 12.058], [4.473, 5.938, 18.395], [2.599, 9.736, 16.626], [1.019, 4.637, 14.019], [6.539, 4.517, 19.18], [9.607, 3.36, 19.131], [5.051, 4.758, 16.877], [6.807, 9.406, 16.061], [0.63, 6.387, 16.824], [0.081, 8.206, 14.704], [6.366, 8.308, 14.026], [7.199, 2.378, 15.323], [7.46, 2.746, 18.945], [5.714, 1.242, 15.428], [4.59, 6.444, 12.238], [5.168, 6.492, 15.604]]}, "structure_after_r2SCAN": {"cell_angstrom": [10.5, 10.5, 30.0], "elements": "O Si Si O Si Si O O O O O O O O Si Si O Si O O Si O Si O O O O O O O O O Si Si Si Si O Si O O O O O O O O O Si Si Si O O Si O Si Si Si O O Si O Si O O O O O O O O Si O O O O Hf O Hf Hf O O Hf O O Hf O O O O O O O O O Hf O O O O Hf Hf O Hf Hf Hf O O Hf O Hf O O Hf Hf Hf O Hf O Hf Hf O Hf O O O O O O O O O O O O Hf O O Hf O O Hf Hf O O O O O B O O O O O O B U O O O U O O O U O O U O U U O O O", "tags": "00111101010010011110101010000111100000111001111110000100010111100000100121211221211121122222111212121221122221222221121211111112212111122221121211111111111111111111111111111", "positions_angstrom": [[3.792, 8.636, 7.627], [7.759, 6.128, 5.894], [9.102, 1.177, 9.337], [2.29, 9.061, 18.804], [0.012, 8.761, 8.903], [1.415, 8.956, 11.549], [2.529, 9.743, 5.698], [4.135, 5.122, 9.833], [0.84, 8.974, 7.501], [9.592, 7.418, 8.892], [9.82, 1.981, 8.03], [0.315, 0.647, 6.01], [1.142, 8.528, 10.026], [5.934, 2.507, 5.604], [5.158, 8.145, 8.368], [4.241, 9.188, 10.945], [10.247, 4.58, 11.716], [3.193, 1.021, 9.054], [1.286, 0.074, 11.686], [5.305, 6.587, 7.986], [2.082, 1.484, 11.707], [7.894, 6.068, 7.505], [3.999, 5.094, 11.453], [7.062, 10.428, 5.558], [7.53, 0.826, 9.88], [6.581, 5.103, 5.446], [7.075, 1.338, 7.756], [5.059, 8.904, 5.321], [7.426, 7.683, 5.485], [5.122, 8.263, 9.965], [1.191, 9.55, 14.571], [5.795, 2.533, 10.235], [9.077, 3.854, 10.878], [0.003, 4.905, 6.033], [1.467, 10.311, 6.783], [2.9, 5.617, 5.827], [6.392, 8.9, 7.626], [5.436, 4.038, 5.911], [2.441, 4.826, 11.793], [1.993, 3.942, 18.673], [3.384, 1.363, 12.674], [0.161, 3.307, 5.88], [8.515, 2.015, 5.707], [2.779, 7.874, 16.308], [3.99, 9.661, 14.688], [3.531, 10.22, 9.954], [2.545, 1.984, 10.204], [1.116, 4.197, 12.492], [6.181, 1.467, 9.086], [7.073, 1.446, 6.137], [10.377, 5.223, 7.632], [4.625, 1.343, 8.335], [3.629, 8.592, 5.991], [8.76, 4.866, 9.653], [6.535, 8.962, 5.987], [9.963, 1.967, 6.41], [4.356, 5.309, 8.251], [5.413, 1.171, 19.57], [9.2, 5.596, 5.312], [6.24, 3.05, 11.722], [3.007, 8.553, 11.813], [6.307, 8.519, 17.359], [9.749, 10.17, 9.275], [1.372, 5.433, 5.359], [4.016, 4.548, 5.24], [2.956, 5.472, 7.452], [5.168, 4.098, 7.526], [2.117, 0.875, 7.856], [1.161, 2.583, 12.401], [3.246, 7.139, 5.419], [9.157, 5.873, 8.485], [9.495, 2.334, 10.448], [4.231, 7.289, 24.6], [5.489, 3.645, 15.187], [0.733, 10.104, 24.556], [1.218, 4.6, 15.953], [3.953, 6.384, 20.932], [0.733, 3.484, 23.066], [4.233, 8.735, 23.078], [7.86, 0.812, 20.22], [5.985, 4.899, 22.584], [2.569, 4.852, 20.404], [7.8, 3.429, 20.916], [8.543, 9.09, 14.483], [4.232, 3.483, 23.068], [4.129, 9.3, 20.724], [9.476, 6.64, 14.496], [5.985, 10.148, 22.594], [0.732, 4.849, 24.54], [7.73, 10.103, 24.555], [7.735, 4.85, 24.541], [2.483, 4.897, 22.585], [7.18, 3.668, 16.919], [9.57, 8.732, 19.037], [7.957, 7.452, 19.356], [7.73, 2.045, 24.596], [0.478, 8.902, 16.818], [7.73, 7.29, 24.599], [7.01, 9.395, 18.557], [5.982, 6.145, 24.17], [4.879, 0.556, 13.51], [4.23, 2.043, 24.599], [0.733, 8.737, 23.081], [0.958, 2.379, 18.375], [6.149, 9.907, 20.32], [2.483, 2.369, 22.783], [9.483, 7.622, 22.789], [7.732, 8.736, 23.079], [9.481, 10.149, 22.599], [5.742, 5.459, 20.609], [5.982, 7.622, 22.788], [2.482, 10.15, 22.596], [9.482, 6.144, 24.171], [9.481, 0.902, 24.18], [2.482, 6.145, 24.17], [0.758, 9.08, 21.034], [9.383, 4.657, 20.433], [0.732, 2.045, 24.595], [9.531, 10.132, 20.459], [5.982, 0.898, 24.177], [7.836, 1.358, 17.45], [0.56, 7.455, 18.3], [8.594, 3.382, 14.608], [9.666, 6.179, 19.123], [0.746, 3.994, 20.987], [7.75, 5.998, 20.746], [0.53, 0.855, 19.809], [9.481, 2.37, 22.785], [4.236, 10.101, 24.552], [4.264, 3.847, 20.904], [4.233, 4.849, 24.541], [4.726, 8.695, 17.712], [3.049, 1.445, 19.37], [7.058, 7.081, 17.581], [3.854, 7.62, 19.287], [9.483, 4.897, 22.583], [5.98, 2.37, 22.784], [7.731, 3.484, 23.066], [2.483, 7.623, 22.788], [3.16, 4.462, 16.208], [2.272, 10.299, 20.417], [2.482, 0.9, 24.178], [7.846, 8.872, 20.993], [0.732, 7.29, 24.6], [2.704, 6.94, 14.025], [6.356, 1.931, 12.925], [2.008, 6.592, 19.393], [4.322, 1.8, 18.954], [7.666, 3.793, 11.686], [4.967, 3.961, 12.098], [0.383, 2.983, 16.613], [4.657, 2.637, 17.932], [2.017, 0.89, 16.962], [0.43, 8.14, 12.511], [7.28, 8.7, 14.733], [4.435, 7.496, 14.001], [5.882, 7.542, 19.937], [5.231, 9.782, 12.069], [4.415, 5.759, 18.411], [2.474, 9.644, 16.497], [1.037, 4.642, 14.026], [6.387, 4.29, 19.066], [9.504, 3.16, 18.991], [5.053, 4.598, 16.858], [6.658, 9.069, 15.906], [0.56, 6.303, 16.676], [0.01, 8.071, 14.603], [6.42, 8.055, 13.834], [7.284, 2.364, 15.215], [7.384, 2.506, 18.886], [5.925, 1.074, 15.34], [4.574, 6.428, 12.186], [5.082, 6.329, 15.559]]}, "run_times": ["melt and quench of 2 cells with the learned potential PET-MAD, 64 runs (173 atoms): 2,401 to 6,276 s each on 4 vCPUs (AMD EPYC, Intel Xeon).", "r²SCAN relaxation, 126 runs (173 atoms): 574 to 7,458 s each on 16 vCPUs (AMD EPYC, Intel Xeon).", "HSE06 single point, 4 runs (173 atoms): 693 to 2,666 s each on 16 vCPUs (AMD EPYC, Intel Xeon)."]}